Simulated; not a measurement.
{"formula": "LiSrPdP2", "space_group": "I-4m2", "property": "electric field gradients and quadrupole couplings", "method": {"name": "r²SCAN", "program": "dft", "known_error": "In our tests on 74 crystals, 83 quadrupole couplings of various elements lay typically 10% from the measured ones, and within 25% four times in five, though small ones can be far off."}, "notes": ["The gradients are for atoms at rest. Vzz is the tensor's principal value of largest size. A coupling is the size of eQVzz/h, for the isotope's tabulated quadrupole moment Q (Stone, IAEA, INDC(NDS)-0833, 2021)."], "caution": "Some of these results are doubtful; see the notes after them.", "values": {"sites": {"Li": {"Vzz_1e21_V_per_m2": -0.02}, "Sr": {"Vzz_1e21_V_per_m2": -0.2, "asymmetry": 0.0, "isotope": "87Sr", "quadrupole_coupling_size_MHz": 1.44, "highest_NQR_line_MHz": 0.241}, "Pd": {"Vzz_1e21_V_per_m2": null}, "P": {"Vzz_1e21_V_per_m2": 7.68, "asymmetry": 0.85}}}, "structure": {"cell": {"a": 4.179, "c": 10.057}, "sites": [["Li", "2a", 0, 0, 0], ["Sr", "2c", 0, 0.5, 0.25], ["Pd", "2b", 0, 0, 0.5], ["P", "4f", 0, 0.5, 0.6381]], "relaxed_in": "r²SCAN", "starting_structure": "a calculated one from the Open Quantum Materials Database"}, "ground_state": {"method": "r²SCAN", "program": "dft", "energy_above_hull_meV_per_atom": 0, "magnetic_order": "none"}, "notes_on_the_results": {"notes": ["In 10²¹ V/m², Vzz comes out as −0.74 (asymmetry 0.00) at Pd. That isn't given as a value, since it's what is left of large parts that cancel, on which our codes have disagreed.", "At Sr and P, a coarser mesh of k-points may change the gradient by up to a quarter, or by 0.04 × 10²¹ V/m² where it is small.", "At Li the asymmetry comes out as 0.00, with Vzz along c, and 7Li's coupling and highest NQR line as 0.015 and 0.007 MHz. Only Vzz is given as a value, and it shows only that the gradient is near zero, since in a metal so small a one may be mostly the k-mesh's noise.", "Where the asymmetry is near 1, Vzz's sign and axis say little."]}, "run_times": {"this_property": ["r²SCAN single point with electric field gradients, 2 runs (5 atoms): 24 s (2,025 k-points) and 45 s (4,608 k-points) on 4 vCPUs (Intel Xeon)."]}}